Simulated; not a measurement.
{"formula": "La6FeNiIn2", "space_group": "I4mm", "property": "magnetic ground state among collinear orders", "method": {"name": "r²SCAN", "program": "dft", "known_error": "On metals of V to Ni other than oxides and halides in our tests, it told rightly whether a magnet has a net moment or is an antiferromagnet in 82 of 96, made strong magnets' net moments 14% too large on average, and gave moments to 13 of 22 that have no magnetic order. Its competing phases and elements may have used any of our builds. Put on one zero, their energies agreed within 0.13 meV per atom in nine of ten, but about one magnetic run in fifty ended in another state."}, "notes": ["r²SCAN puts the magnetic metals Cr, Fe and Co too low in energy beside many of their compounds, so one that has been made can seem unstable, most of all where that element is among its competing phases."], "values": {"magnetic_order": "none", "kind_of_order_is_decided_in_this_method": true, "net_moment_μB_per_formula_unit": 0.0}, "structure": {"cell": {"a": 7.527, "c": 10.649}, "sites": [["La", "2a", 0, 0, 0], ["La", "2a", 0, 0, 0.4847], ["La", "8c", 0.2474, 0.2474, 0.2397], ["Fe", "2a", 0, 0, 0.2186], ["Ni", "2a", 0, 0, 0.7421], ["In", "4b", 0, 0.5, 0.4876]], "relaxed_in": "r²SCAN", "starting_structure": "a calculated one from the Alexandria database"}, "ground_state": {"method": "r²SCAN", "program": "dft", "energy_above_hull_meV_per_atom": 124}, "notes_on_the_results": {"notes": ["No lower state came from starting with parallel or opposed spins."]}}